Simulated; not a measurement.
{"formula": "CaSc2VO6", "space_group": "P1", "property": "band gap and magnetic moments under pressure", "method": {"name": "r²SCAN+U (U = 1 eV on V), from cells of slightly less and more volume with the shape and atoms relaxed, at 0 K", "program": "dft", "known_error": "In our tests of r²SCAN on nine mostly stiff crystals without moments, the gap's dE/d ln V was on average 1.0 eV from the measured one and its dE/dP 7 meV per GPa, though a soft crystal's error per GPa can be many times that, and those tests say nothing of a magnet's slopes."}, "notes": ["The remaining notes are on the crystal's structure and ground state.", "r²SCAN+U can choose the wrong magnetic order, or give one to a crystal that really has none.", "A U can give moments to a compound with one d electron that really has none, as it does the metal SrVO₃, and VO₂, whose ions really pair."], "caution": "The crystal's structure or ground state is in some doubt; see the notes after the results.", "structure": {"cell": {"a": 5.295, "b": 5.345, "c": 5.648, "alpha": 61.93, "beta": 62.82, "gamma": 60.61}, "sites": [["Ca", "1a", 0, 0, 0], ["Sc", "1a", 0.217, 0.2121, 0.3458], ["Sc", "1a", 0.7186, 0.7298, 0.8235], ["V", "1a", 0.5182, 0.527, 0.4357], ["O", "1a", 0.1313, 0.7916, 0.6227], ["O", "1a", 0.3564, 0.5729, 0.1585], ["O", "1a", 0.4289, 0.1395, 0.6307], ["O", "1a", 0.5697, 0.912, 0.1523], ["O", "1a", 0.7698, 0.4417, 0.6241], ["O", "1a", 0.9065, 0.3618, 0.1507]], "relaxed_in": "r²SCAN+U (U = 1 eV on V)", "starting_structure": "a calculated one from the Alexandria database"}, "values": {"gap_slope_with_pressure_meV_per_GPa": -7.6, "gap_slope_with_log_volume_eV": 1.26, "least_direct_gap_slope_with_log_volume_eV": 1.27, "log_moment_slope_with_log_volume": 0.37, "hydrostatic_bulk_modulus_GPa": 166}, "ground_state": {"method": "r²SCAN+U", "program": "dft", "energy_above_hull_meV_per_atom": 94, "band_gap_eV": 1.4, "magnetic_order": "ferromagnetic", "kind_of_order_is_decided_in_this_method": false}, "notes_on_the_results": {"notes": ["With 2% less and more volume (steps of 0.02 in ln V), and the shape and atoms relaxed, in the same magnetic order, the pressure changes by +3.47 and −3.18 GPa, which is a bulk modulus of 166 GPa. Each 1% of volume changes a by 0.24%, b by 0.31% and c by 0.40%, and the angles too.", "The r²SCAN+U gap changes by −24 meV when squeezed and by +27 meV when stretched, so dE/d ln V is 1.26 eV and dE/dP is −7.6 meV per GPa.", "The least direct gap changes by −24 meV when squeezed and by +27 meV when stretched, so its dE/d ln V is 1.27 eV and its dE/dP is −7.7 meV per GPa.", "The integral of the spin density's size, which is 0.12 μB per atom, changes by −0.72% when squeezed and by +0.76% when stretched, so d ln m/d ln V is 0.37. The net moment doesn't change.", "The remaining notes are on the crystal's structure and ground state.", "The magnetic order is undecided, since the lowest states are too close to rank with confidence.", "The gap depends on the order: in r²SCAN+U and on the same k-points, another state, with opposed spins and no net moment, has a gap that is 0.10 eV wider."]}, "run_times": {"this_property": ["r²SCAN+U relaxation in a fixed cell, 9 runs (10 atoms, 7×7×7 k-mesh, spin-polarised): from 29 s (1 step) to 95 s (6 steps) on 16 vCPUs (AMD EPYC), summing to 10 min.", "r²SCAN+U single point with band energies, 3 runs (10 atoms, 7×7×7 k-mesh, bands at 128 k-points, spin-polarised): 23 s to 2.0 min each on 16 vCPUs, summing to 2.8 min.", "Together these used 3.5 vCPU-hours."]}}